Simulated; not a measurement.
{"reaction": "GaMe3(NH3) → GaMe3 + NH3", "what": "Loss of NH3 from amminetrimethylgallium as a neutral molecule, in the gas", "ligands": {"Me": "methyl", "NH3": "ammine"}, "about": "Each species is calculated as one uncharged molecule in vacuum, in its lowest form found, whatever its form in a real solid, liquid or vapour. Molecules are chosen to fill series, and some have never been made.", "series": ["Loss of NH3 from MMe3(NH3) as a neutral molecule, in the gas", "Loss of L from GaMe3L as a neutral molecule, in the gas", "Loss of NH3 from Ga(NH3)Z3 as a neutral molecule, in the gas"], "method": {"program": "The DFT code, in Gaussian basis sets, with all electrons and scalar relativity (X2C).", "structures": "Shapes, conformers and spins were searched with the learned potential OrbMol-v2. The lowest few of each spin were then relaxed in PBE0-D3(BJ), which also gave the harmonic vibrations. That used x2c-TZVPPall on C and H, and the energies' basis on other atoms.", "energies": "Single points on those structures, each with a search for lower electronic states, in x2c-TZVPPall (quadruple zeta from K on) with added diffuse functions, and with no counterpoise correction. Open shells are unrestricted, and so is a singlet where that lowers it. Each species has the spin that is lowest in ωB97M-V, which is the main method. ωB97M(2) is a double hybrid.", "CCSD(T)": "On restricted Hartree–Fock orbitals, in x2c-TZVPPall, plus MP2's change on going to x2c-QZVPPall with added diffuse functions. Hf to Hg instead have cc-pwCVTZ-PP and cc-pwCVQZ-PP, with core potentials. The valence is correlated, with any shells just under it, and the rest is frozen. It isn't extrapolated to a complete basis.", "thermal_terms": "An ideal gas at 1 bar, of rigid rotors with PBE0-D3(BJ)'s unscaled harmonic vibrations. The entropy of modes under about 100 cm⁻¹ is damped by Grimme's formula. Only one conformer counts, so entropies and free energies of floppy molecules are rough. All the methods share these terms, and the spin–orbit shift.", "charges_and_bond_orders": "Intrinsic charges and spin populations come from the DFT code's own form of intrinsic atomic orbitals, and bond orders are Wiberg–Mayer indices in similar orbitals.", "spin_orbit_coupling": "Only degenerate radicals' first-order lowering is counted, from their PBE0 orbitals, or for a free atom from the DFT code's built-in PBE atom."}, "check_against_measurements": "On 25 measured binding enthalpies of neutral ligands (mostly CO on transition metals, and amines and ethers on group 13), ωB97M-V is off by a mean of 13 kJ/mol (12%), and misses the marks that were set beforehand. Its changes between like molecules are 52% off, and 23 of the 27 clear ones have the right sign. The other methods' mean errors are PBE0-D3(BJ) 14% (a miss), r²SCAN-D4 17% (a miss), ωB97M(2) 27% (a miss), CCSD(T) 9.9% on 18. CCSD(T)'s leaves out 2 cases with a free Cu atom or opposed spins, withheld by a rule made after this check showed that such values can be far off.", "check_of_the_search": "Of 139 random reactions that were searched again, with 2.5 times the effort and other random starts, 0 of 263 species and 2 of 32 saddles came out over 4 kJ/mol lower. The largest fall in a barrier was 41 kJ/mol (13%). The reaction enthalpies moved by a mean of 0.1 kJ/mol (0.04%). That leaves out 1 whose repeat hadn't ended.", "products_less_reactants": {"enthalpy_at_298_K_kJ_per_mol": {"ωB97M-V": 64.6, "PBE0-D3(BJ)": 65.4, "r²SCAN-D4": 68.5, "ωB97M(2)": 67.0, "CCSD(T)": 67.6}, "agreement": "The 5 values agree on its sign. They span 4 kJ/mol, or 6% of ωB97M-V's.", "its_parts_kJ_per_mol": {"ωB97M-V electronic energy": 72.6, "spin–orbit shift": 0.0, "PBE0-D3(BJ) zero-point energy": -11.1, "heating to 298 K": 3.0}, "PBE0-D3(BJ)_entropy_at_298_K_J_per_mol_K": 142, "ωB97M-V_Gibbs_energy_at_1_bar_kJ_per_mol": {"298 K": 22, "500 K": -6, "700 K": -33}, "D3(BJ)_dispersion's_part_of_PBE0's_value_kJ_per_mol": 8.8}, "the_broken_bond_in_PBE0-D3(BJ)": {"ligand": "NH3", "distances_Å": {"Ga–N": 2.189}, "bond_order": 0.38, "relaxed_force_constant_N_per_m": 66, "ligand's_intrinsic_charge_e": 0.23, "ligand's_Bader_charge_e": 0.1, "electronic_energy_to_part_the_unrelaxed_fragments_kJ_per_mol": 87, "their_relaxation_afterwards_kJ_per_mol": {"the rest": -14, "the ligand": 0}}, "ceilings_on_the_rate": {"method": "A rough ceiling, as no path was searched: the equilibrium constant, times the rate at which the two products would rejoin if every collision of hard spheres 5 Å across did so, and at most kT/h. A barrier to rejoining, a change of spin or the need to line up makes the real rate lower, perhaps by powers of ten. It's the forward rate alone, in the high-pressure limit, so a small molecule at a reactor's pressure can be far slower, and a surface far faster. The rates aren't checked against measurements, and an error of 10 kJ/mol changes one 8-fold at 300 °C. The methods share their entropies, whose error can be tenfold too, and isn't in the spread.", "200 °C": {"log10_of_the_rate_per_s": {"ωB97M-V": 10.2, "PBE0-D3(BJ)": 10.1, "r²SCAN-D4": 9.8, "ωB97M(2)": 10.0, "CCSD(T)": 9.9}, "spread_across_methods_in_powers_of_ten": 0.4, "in_ωB97M-V": {"set_by": "the products' parting", "ΔH_kJ_per_mol": 63, "log10_of_the_prefactor_of_exp(−ΔH/RT)_per_s": 17.2}}, "300 °C": {"log10_of_the_rate_per_s": {"ωB97M-V": 11.4, "PBE0-D3(BJ)": 11.3, "r²SCAN-D4": 11.0, "ωB97M(2)": 11.2, "CCSD(T)": 11.1}, "spread_across_methods_in_powers_of_ten": 0.4, "in_ωB97M-V": {"set_by": "the products' parting", "ΔH_kJ_per_mol": 62, "log10_of_the_prefactor_of_exp(−ΔH/RT)_per_s": 17.0}}, "400 °C": {"log10_of_the_rate_per_s": {"ωB97M-V": 12.2, "PBE0-D3(BJ)": 12.1, "r²SCAN-D4": 11.9, "ωB97M(2)": 12.0, "CCSD(T)": 11.9}, "spread_across_methods_in_powers_of_ten": 0.3, "in_ωB97M-V": {"set_by": "the products' parting", "ΔH_kJ_per_mol": 60, "log10_of_the_prefactor_of_exp(−ΔH/RT)_per_s": 16.8}}}, "species": [{"species": "GaMe3(NH3)", "name": "amminetrimethylgallium", "formula": "C3H12GaN", "spin": "singlet", "starts_relaxed": {"by the learned potential": 32, "by DFT, until clearly higher": 1}, "in_PBE0-D3(BJ)": {"bonds_to_the_centre": [{"ligand": "Me", "count": 3, "distances_Å": {"Ga–C": 1.983}, "bond_order": 0.84, "relaxed_force_constant_N_per_m": 212, "ligand's_intrinsic_charge_e": -0.36}, {"ligand": "NH3", "count": 1, "distances_Å": {"Ga–N": 2.189}, "bond_order": 0.38, "relaxed_force_constant_N_per_m": 66, "ligand's_intrinsic_charge_e": 0.23}], "angles_degrees": {"C–Ga–C": [118], "C–Ga–N": [98]}, "centre's_charge_e": {"intrinsic": 0.85, "Bader": 1.37}, "dipole_moment_D": 4.29, "highest_filled_level_eV": -6.73, "orbital_gap_eV": 5.96, "zero_point_energy_kJ_per_mol": 380.7, "entropy_at_298_K_J_per_mol_K": 414, "strongest_harmonic_infrared_bands_[cm⁻¹,km/mol]": [[561, 102], [737, 74], [756, 113], [1173, 182], [3111, 150]], "atoms_Å": "Ga 0.000 0.000 0.000; C 1.360 -1.115 -0.917; H 1.505 -2.053 -0.374; H 1.060 -1.380 -1.935; H 2.335 -0.622 -0.968; C -1.907 -0.507 -0.202; H -2.582 0.295 0.111; H -2.137 -1.376 0.421; H -2.156 -0.779 -1.231; C 0.539 0.953 1.654; H 1.528 1.410 1.565; H -0.173 1.735 1.931; H 0.587 0.254 2.494; N 0.021 1.709 -1.368; H -0.205 1.416 -2.311; H 0.934 2.146 -1.385; H -0.656 2.406 -1.085"}}, {"species": "GaMe3", "name": "trimethylgallium (TMGa)", "formula": "C3H9Ga", "spin": "singlet", "starts_relaxed": {"by the learned potential": 16, "by DFT, until clearly higher": 1}, "in_PBE0-D3(BJ)": {"bonds_to_the_centre": [{"ligand": "Me", "count": 3, "distances_Å": {"Ga–C": 1.963}, "bond_order": 0.87, "relaxed_force_constant_N_per_m": 228, "ligand's_intrinsic_charge_e": -0.32}], "angles_degrees": {"C–Ga–C": [119, 120, 121]}, "centre's_charge_e": {"intrinsic": 0.96, "Bader": 1.32}, "dipole_moment_D": 0.02, "highest_filled_level_eV": -7.41, "orbital_gap_eV": 6.9, "zero_point_energy_kJ_per_mol": 279.1, "entropy_at_298_K_J_per_mol_K": 363, "strongest_harmonic_infrared_bands_[cm⁻¹,km/mol]": [[578, 88], [742, 48], [769, 67], [778, 57], [1222, 43]], "atoms_Å": "Ga 0.000 0.000 0.000; C -1.648 0.258 -1.034; H -2.503 -0.160 -0.495; H -1.580 -0.283 -1.982; H -1.853 1.307 -1.251; C 1.175 1.512 0.440; H 2.030 1.514 -0.244; H 1.577 1.424 1.451; H 0.670 2.474 0.342; C 0.517 -1.806 0.576; H 0.737 -1.819 1.646; H -0.250 -2.553 0.368; H 1.435 -2.108 0.063"}}, {"species": "NH3", "name": "ammonia", "formula": "H3N", "smiles": "N", "spin": "singlet"}], "run_times": ["search over shapes, conformers and spins, with the learned potential OrbMol-v2, 3 runs (4 to 17 atoms): 11 to 125 s each on 4 vCPUs (AMD EPYC).", "PBE0-D3(BJ) relaxations and vibrations, in the DFT code (17 atoms): 95 s on 8 vCPUs (AMD EPYC).", "single points in four functionals, with PBE0's charges and bond orders, in the DFT code (17 atoms): 63 s on 8 vCPUs (AMD EPYC).", "PBE0-D3(BJ) relaxations and vibrations, in the DFT code, 2 runs (4 to 13 atoms): 7 to 44 s each on 4 vCPUs (AMD EPYC).", "single points in four functionals, with PBE0's charges and bond orders, in the DFT code, 2 runs (4 to 13 atoms): 15 to 55 s each on 4 vCPUs (AMD EPYC).", "CCSD(T) in a triple-zeta basis, and MP2 in a quadruple-zeta one, in the DFT code, 2 runs (13 to 17 atoms): 19 to 110 s each on 16 vCPUs (AMD EPYC).", "CCSD(T) in a triple-zeta basis, and MP2 in a quadruple-zeta one, in the DFT code (4 atoms): 3 s on 4 vCPUs (AMD EPYC).", "PBE0-D3(BJ) single points of the two unrelaxed fragments, in the DFT code (13 atoms): 10 s on 4 vCPUs (AMD EPYC)."]}